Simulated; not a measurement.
{"formula": "La2Ni16Zn", "space_group": "R3m", "property": "magnetocrystalline anisotropy and orbital moments", "method": {"name": "r²SCAN with spin–orbit coupling, in the projected form, by second variation, summed by tetrahedra, without the spins' canting", "program": "dft", "known_error": "On 20 ferromagnetic metals in our tests, given their measured structures and orders, it had the measured easy direction for 16 and the anisotropy constant within a factor of two for 10, but another order can reverse its sign. r²SCAN has no unique form for spins that can tilt. On 60 random magnets with small cells, in the DFT code but with smearing, older PAW data and coarser k-meshes, the spin–orbit part in its multicollinear form, which we trust less, differed from the projected form's by a median of 21%, and had the other sign for 6."}, "notes": ["The anisotropy field is 2K/M, the magnetic hardness is √(K/μ₀M²), and the bound on the energy product is for a coercivity as large as that field.", "The anisotropy is for 0 K, and includes the dipolar energy. We haven't tested the orbital moments against measurements.", "An element's sites are numbered as they come in the structure.", "The remaining notes are on the crystal's structure and ground state.", "r²SCAN can give a metal moments that are too large, or that the real one lacks, and can choose the wrong order."], "values": {"anisotropy_constant_MJ_per_m3": 1.14, "anisotropy_energy_meV_per_magnetic_atom": 0.11, "easy_axis": "c", "direction_is_clear_of_the_k_point_error": true, "anisotropy_field_T": 8.5, "magnetic_hardness_parameter": 3.55, "bound_on_the_energy_product_kJ_per_m3": 23, "spin_magnetisation_T": 0.34, "orbital_moments_μB": {"spins along c": {"La1": -0.011, "La2": -0.01, "Ni1": 0.057, "Ni2": 0.035, "Ni3": 0.044, "Ni4": 0.033, "Ni5": 0.047}, "spins along a": {"La1": -0.008, "La2": -0.008, "Ni1": 0.039, "Ni2": 0.034, "Ni3": 0.035, "Ni4": 0.037, "Ni5": 0.043}}}, "structure": {"cell": {"a": 8.359, "c": 12.109}, "sites": [["La", "3a", 0, 0, 0], ["La", "3a", 0, 0, 0.3121], ["Ni", "3a", 0, 0, 0.5535], ["Ni", "9b", 0.1637, 0.8363, 0.8304], ["Ni", "9b", 0.1659, 0.8341, 0.4868], ["Ni", "9b", 0.1691, 0.8309, 0.143], ["Ni", "18c", -0.0002, 0.2885, 0.6528], ["Zn", "3a", 0, 0, 0.7471]], "relaxed_in": "r²SCAN", "starting_structure": "a calculated one from the Alexandria database"}, "ground_state": {"method": "r²SCAN", "program": "dft", "energy_above_hull_meV_per_atom": 24, "magnetic_order": "ferromagnetic"}, "notes_on_the_results": {"notes": ["Spin–orbit coupling is added to the collinear state by second variation. In r²SCAN the spin moments within atomic spheres are La1 −0.10, La2 −0.10, Ni1 0.51, Ni2 0.48, Ni3 0.54, Ni4 0.50, Ni5 0.58 μB.", "The easy axis is c. Spins at right angles to it, along a, cost 0.109 meV per magnetic atom more, so K = 1.14 MJ/m³, to within about 0.17 from the k-points and how they are summed.", "In meV per magnetic atom, the energy along a less that along c is made of +0.076 from spin–orbit coupling in second variation with smearing, +0.032 from removing the smearing and +0.001 from the dipolar fields between the atoms (without a sample's shape). Half the change in each element's spin–orbit energy is La +0.006, Ni +0.067, Zn +0.000. That splits what two elements cause together equally between them, and would add up to the first part if second order were exact.", "Orbital moments are means over a site's atoms, projected on orthogonalised (Löwdin) atomic orbitals, in second variation, and positive where parallel to the atom's spin.", "The dipolar part is summed over the spin density of the run without spin–orbit coupling. It leaves out each atom's field on itself, taking an atom to be all the points that lie nearest to it.", "In its projected form, r²SCAN sees the spin density only along the direction that is being tested, so a tilt of the spins away from that direction has no exchange field. Symmetry lets the spins cant when they lie along some of these directions. The projected form leaves out the energy of that canting, which can exceed the whole anisotropy, and reverse its sign.", "The finest k-mesh has 4,725 points. The directions' energies are summed on it by tetrahedra, which have no smearing but converge more slowly with the k-mesh. The density, the spin and orbital moments and the elements' shares have a Gaussian smearing of 0.1 eV. The PAW data and the cutoff, of 528 eV, are the defaults of the DFT code."]}, "run_times": {"this_property": ["r²SCAN single point (19 atoms, 175 k-points, spin-polarised): 32 s on 8 vCPUs (Intel Xeon).", "NumPy and SciPy, dipolar sum over the spin density: 6 s on 8 vCPUs (Intel Xeon).", "r²SCAN single point with force-theorem magnetic anisotropy, continued from the converged state, 2 runs (19 atoms, 175 k-points, spin-polarised): 7.6 min (1,400-point k-mesh for the non-self-consistent bands) and 20 min (4,725-point k-mesh for the non-self-consistent bands) on 8 vCPUs (Intel Xeon).", "Together these used 3.8 vCPU-hours."]}}